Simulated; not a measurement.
{"formula": "CuSCN", "space_group": "R3m", "property": "core-level binding energy in X-ray photoemission", "of": {"line": "S 2p3/2"}, "method": {"name": "HSE06 without the valence electrons' spin–orbit coupling, with a core electron taken out of one atom in a supercell of 64 atoms, and the valence electrons relaxed (ΔSCF)", "program": "dft", "known_error": "In our tests without moments, this calculation in HSE06 missed 25 measured lines of B to Ti by 0.45 eV on average, mostly on the low side."}, "notes": ["The hole leaves the supercell charged. The DFT code adds 0.45 eV for its periodic images, with the electrons' permittivity of 3.8 to 6.2 that it gives in r²SCAN.", "Counted from the valence band's top, an energy tells as much of that top as of the atom's charge, and a spectrum that is counted from the Fermi level would lie higher.", "The energies are the calculation's own, with no measured line to set their scale. In the supercell, the DFT code's search for a lower state of the electrons was off. Satellites, vibrations and surfaces are left out.", "The remaining notes are on the crystal's structure and ground state.", "r²SCAN puts Cu's and Ag's filled d levels too high, so such a compound's gap is typically 0.6 to 1.1 eV too narrow, and can close."], "structure": {"cell": {"a": 3.788, "c": 16.377}, "sites": [["Cu", "3a", 0, 0, 0], ["C", "3a", 0, 0, 0.1862], ["N", "3a", 0, 0, 0.115], ["S", "3a", 0, 0, 0.2876]], "relaxed_in": "r²SCAN", "starting_structure": "a calculated one from the Materials Project"}, "values": {"binding_energy_from_the_valence_band_top_eV": 163.08, "counted_from": "the valence band's top"}, "ground_state": {"method": "r²SCAN", "program": "dft", "energy_above_hull_meV_per_atom": 286, "magnetic_order": "none"}, "notes_on_the_results": {"notes": ["The same calculation in plain r²SCAN gives 165.77 eV. Part of that difference is the core's own, and alike in all of the element's crystals.", "The energies include +0.16 eV, by which a finer search of the k-points moves their zero in the ground state's own functional."]}, "run_times": {"this_property": ["HSE06 single point (4 atoms, 64 k-points): 4 s on 16 vCPUs (AMD EPYC).", "r²SCAN DFPT permittivity and Born charges with their ground state (4 atoms, 320 k-points, 320-point k-mesh for the density and further k-points of its own for the field's response): 24 s on 4 vCPUs (AMD EPYC).", "pydefect, image-charge correction: 3 s on 4 vCPUs (AMD EPYC).", "HSE06 ΔSCF core-level binding energy from a ground state and a spin-polarised core-hole run (64 atoms, 4 k-points): 13 min on 16 vCPUs (Intel Xeon).", "r²SCAN single point (4 atoms, 64 k-points): 5 s on 4 vCPUs (AMD EPYC).", "r²SCAN ΔSCF core-level binding energy from a ground state and a spin-polarised core-hole run (64 atoms, 4 k-points): 34 s on 16 vCPUs (AMD EPYC).", "Together these used 3.6 vCPU-hours."]}}